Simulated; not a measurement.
{"interface": "Ir(111) under a silica sheet that faces it with 2 metal-bound oxygens and 2 hydroxyl groups", "series": ["Ir(111) under sheets of methylated silica", "Metals under a silica sheet that faces them with 2 metal-bound oxygens and 2 hydroxyl groups"], "model": "One (111) layer of cristobalite, Si8O12 in a cell, with four methyl groups on its far side, stands for a low-k film. It takes the lattice of a slab of four metal layers, of which two are held. A real film is amorphous, porous and thicker, and a deposited metal can react with it.", "method": "Plane-wave PAW calculations in the DFT code, at 0 K and with no zero-point energy, in a cell 30 Å high with a dipole correction, and a smooth cutoff centred on 570 eV. The structures were relaxed in r²SCAN+rVV10, with 3×3 k-points and 0.25 eV of Gaussian smearing. The values are single points on those, at that lattice. The functionals have 4×4 or 5×5 k-points and 0.2 eV of Gaussian smearing, extrapolated to none, and a search for lower electronic states. The RPA is on PBEsol's orbitals, without spin, on 3×3 k-points with 0.1 eV of Fermi–Dirac smearing and a screening cutoff of 200 eV. H2 has a box of its own, about 11 Å wide, and in the RPA only Γ, with fixed occupations.", "search": "The learned potential PET-MAD and D3 relaxed 96 random starts of the sheet on the metal, and 48 of the free one. r²SCAN+rVV10 then relaxed 5 and 3 of the low forms in which the sheet stayed whole, and the lowest of each counts. No reaction of the groups was searched for.", "known_errors": "With 2×2 k-points, or a screening cutoff of 150 eV, the RPA's values moved by up to 0.014 J/m² (4%) in three cases on Ru, and by up to 0.026 (14%) in two on Cu. Finer runs than ours didn't finish. With a methylated sheet raised by 4.5 Å, on Ru and on Cu, it gave within 0.003 J/m² of zero. In five cases another random search moved r²SCAN+rVV10's value by under 1% in four, and by 0.04 J/m² (14%) in one. One sheet lacks the dispersion of a thicker film's deeper layers, so its works are probably low.", "lab_check": "This sort has had no lab check, as a brief search found no measured work of adhesion on a low-k film. The nearest value that we have, compared after ours were known, is 0.8 J/m² for solid Cu on SiO2 at 500 °C (Furuya 1995, doi:10.1063/1.360604, from its abstract). For Cu under the hydroxylated sheet the RPA is 82% below that, and r²SCAN+rVV10 63%, though that silica's surface groups are unknown to us.", "doubts": ["Some of these results are doubtful; see the notes after them."], "result": {"quantity": "the energy gained when the hydroxylated sheet binds to the metal and releases H2, in J/m²", "about": "It's against the bare metal and the free sheet with all its hydroxyls, each relaxed on that lattice, with the lost hydrogen as H2. So it's a reaction's energy, and not the work of breaking the bonds.", "values": {"r²SCAN+rVV10": 0.273, "r²SCAN": -0.038, "rev-vdW-DF2": 0.128, "RPBE+D4": 0.441, "RPA": 0.038}}, "r²SCAN+rVV10": {"area_A2": 82.7, "shortest_distance_to_the_metal_A": {"H": 2.54, "O": 2.08, "Si": 3.38}, "work_function_eV": {"bare": 5.62, "covered, which includes the sheet's own dipole": 3.95}, "free_sheets_vacuum_level_on_its_far_side_less_its_near_sides_eV": -1.2, "bader_charge_of_the_sheet_e": -1.12}, "structure": {"about": "Relaxed in r²SCAN+rVV10, in Å.", "cell": [[9.488, 2.348, 0.0], [-6.777, 7.043, 0.0], [0.0, 0.0, 30.0]], "atoms": ["Ir -0.000 0.000 7.500", "Ir 1.355 -0.783 9.713", "Ir 2.725 -1.570 11.898", "Ir 4.053 -2.356 14.129", "Ir -1.355 2.348 7.500", "Ir -0.000 1.565 9.713", "Ir 1.356 0.789 11.892", "Ir 2.710 -0.021 14.033", "Ir -2.711 4.695 7.500", "Ir -1.355 3.913 9.713", "Ir 0.004 3.143 11.937", "Ir 1.315 2.305 14.108", "Ir -4.066 7.043 7.500", "Ir -2.711 6.261 9.713", "Ir -1.354 5.474 11.916", "Ir 0.035 4.718 14.108", "Ir 1.355 2.348 7.500", "Ir 2.711 1.565 9.713", "Ir 4.065 0.794 11.898", "Ir 5.429 0.028 14.043", "Ir -0.000 4.695 7.500", "Ir 1.355 3.913 9.713", "Ir 2.695 3.124 11.921", "Ir 4.081 2.351 14.104", "Ir -1.355 7.043 7.500", "Ir -0.000 6.261 9.713", "Ir 1.351 5.473 11.893", "Ir 2.728 4.732 14.046", "Ir 4.066 2.348 7.500", "Ir 5.422 1.565 9.713", "Ir 6.777 0.782 11.880", "Ir 8.141 0.020 14.056", "Ir 2.711 4.695 7.500", "Ir 4.066 3.913 9.713", "Ir 5.410 3.127 11.900", "Ir 6.786 2.345 14.064", "Ir 1.355 7.043 7.500", "Ir 2.711 6.261 9.713", "Ir 4.067 5.473 11.877", "Ir 5.414 4.695 14.054", "Ir 6.777 2.348 7.500", "Ir 8.133 1.565 9.713", "Ir 9.494 0.779 11.868", "Ir 10.834 -0.006 14.062", "Ir 5.422 4.695 7.500", "Ir 6.777 3.913 9.713", "Ir 8.133 3.136 11.874", "Ir 9.469 2.318 14.047", "Ir 4.066 7.043 7.500", "Ir 5.422 6.261 9.713", "Ir 6.781 5.492 11.904", "Ir 8.107 4.657 14.055", "Si 0.353 1.471 17.306", "Si 0.292 -1.687 17.718", "O 0.123 -0.134 17.288", "O -1.172 2.059 17.280", "O 1.118 1.904 18.696", "O 1.324 2.088 16.177", "C 0.357 -1.870 19.555", "H 1.071 -1.169 19.991", "H -0.621 -1.701 20.012", "H 0.676 -2.883 19.816", "Si 3.244 -2.538 17.407", "Si 4.223 -5.314 18.093", "O 3.202 -4.083 17.876", "O 1.704 -2.165 17.060", "O 3.826 -1.694 18.685", "O 4.265 -2.259 16.198", "C 4.607 -5.562 19.881", "H 5.289 -6.403 20.031", "H 5.084 -4.672 20.297", "H 3.692 -5.756 20.446", "Si -4.846 -0.213 17.586", "Si -4.487 -2.936 18.896", "O -4.683 -1.804 17.748", "O -5.779 0.342 18.801", "O -3.367 0.423 17.534", "O -5.707 0.110 16.234", "H -6.736 -0.034 16.317", "C -4.602 -2.263 20.605", "H -4.410 -3.047 21.340", "H -3.874 -1.465 20.763", "H -5.596 -1.855 20.793", "Si -1.876 -3.870 17.542", "Si -0.560 -6.269 19.067", "O -0.857 -4.979 18.119", "O -2.989 -3.563 18.688", "O -0.983 -2.566 17.151", "O -2.752 -4.461 16.282", "H -3.793 -4.531 16.387", "C -0.758 -5.847 20.845", "H -1.758 -5.449 21.029", "H -0.622 -6.726 21.478", "H -0.032 -5.092 21.153"]}, "notes_on_the_results": {"doubts": ["In RPBE+D4 the DFT code warned of dispersion_reference_change.", "In RPA the DFT code warned of large_rpa_mesh_correction."]}, "run_times": ["r²SCAN+rVV10 relaxation of a bulk crystal, in the DFT code (4 atoms): 14 s on 8 vCPUs (AMD EPYC).", "r²SCAN+rVV10 relaxation, in the DFT code, 9 runs (44 to 94 atoms): 38 to 218 s each on 16 vCPUs (AMD EPYC).", "relaxations with the learned potential PET-MAD and D3, and not DFT, 2 runs (44 to 94 atoms): 148 to 939 s each on 16 vCPUs (AMD EPYC).", "r²SCAN+rVV10 relaxation, in the DFT code (2 atoms): 8 s on one H200.", "r²SCAN+rVV10 single point, in the DFT code, 5 runs (2 to 94 atoms): 8 to 47 s each on one H200.", "r²SCAN single point, in the DFT code, 4 runs (2 to 94 atoms): 9 to 43 s each on one H200.", "rev-vdW-DF2 single point, in the DFT code, 4 runs (2 to 94 atoms): 10 to 27 s each on one H200.", "RPBE+D4 single point, in the DFT code, 4 runs (2 to 94 atoms): 9 to 27 s each on one H200.", "RPA@PBEsol single point, in the DFT code, 4 runs (2 to 94 atoms): 9 to 452 s each on one H200."]}